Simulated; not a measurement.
{"material": "amorphous Hf₇₆Si₁₇Al₇ oxynitride with 50% N", "nominal_atomic_percent": {"Al": 2.72, "Hf": 29.55, "N": 30.56, "O": 30.56, "Si": 6.61}, "how_its_cells_were_made": "The learned potential PET-MAD-S 1.6 cooled 6 melts of about 98 atoms (starting temperature 4400 to 4500 K) at 97 to 99 K/ps, with its pressure corrected to DFT's, to 45% of their starting temperature, and then to 300 K in a few ps. VASP, in r²SCAN+rVV10 without spin, then relaxed each glass's atoms and volume at 0 K. Springs kept the hot anions from pairing. So fast a quench leaves more disorder than a real glass has, and the composition may really crystallise or unmix.", "cell": "Number 3 of 6. One cell's values scatter about the glass's.", "atoms_in_the_cell": {"Al": 3, "Hf": 28, "N": 29, "O": 29, "Si": 6}, "structure": {"method": "A learned potential's quench, last relaxed in r²SCAN+rVV10 by our DFT code.", "cubic_cell_side_angstrom": 10.548, "positions_angstrom": {"Al": [[4.63, 5.03, 3.15], [9.52, 5.34, 6.23], [5.28, 9.19, 6.57]], "Hf": [[1.33, 0.37, 3.81], [1.38, 5.33, 3.48], [6.7, 3.72, 5.9], [6.43, 2.9, 0.79], [10.48, 7.46, 8.78], [2.24, 6.76, 6.59], [3.46, 8.58, 4.21], [0.28, 8.69, 1.85], [3.81, 10.17, 1.5], [6.9, 6.0, 9.13], [0.14, 10.02, 6.73], [3.16, 0.65, 6.63], [5.86, 1.09, 8.48], [8.71, 2.69, 8.82], [0.1, 2.63, 5.74], [7.86, 8.9, 8.06], [3.61, 3.57, 5.63], [8.14, 0.8, 5.93], [8.77, 4.08, 3.45], [1.02, 4.24, 8.52], [8.12, 8.62, 4.34], [4.22, 4.18, 8.63], [10.21, 5.62, 0.81], [2.87, 6.79, 0.62], [0.14, 2.27, 1.38], [5.91, 6.45, 6.15], [2.32, 9.69, 9.32], [5.44, 0.68, 3.75]], "N": [[5.78, 0.89, 1.53], [2.71, 4.83, 7.14], [7.69, 0.1, 3.91], [5.86, 7.74, 8.13], [3.85, 8.52, 10.44], [8.86, 9.19, 6.23], [2.18, 9.23, 2.64], [5.07, 5.06, 4.97], [2.1, 2.17, 5.68], [4.21, 9.96, 8.15], [3.06, 4.05, 3.61], [10.41, 0.27, 2.19], [9.9, 3.88, 7.39], [0.86, 5.83, 9.73], [4.39, 10.21, 5.27], [7.81, 5.44, 5.44], [8.52, 6.88, 8.43], [8.61, 2.32, 2.18], [4.78, 2.69, 10.04], [10.26, 0.71, 5.09], [3.41, 1.17, 3.01], [6.37, 9.74, 9.76], [2.74, 0.65, 0.04], [2.27, 3.09, 1.13], [10.42, 4.57, 4.7], [7.47, 1.46, 9.96], [6.67, 10.42, 7.05], [1.06, 6.56, 1.86], [5.89, 4.86, 7.62]], "O": [[7.2, 7.65, 2.83], [6.39, 8.24, 5.41], [7.6, 4.16, 9.91], [6.61, 6.77, 0.39], [1.87, 9.68, 5.45], [1.59, 8.29, 7.79], [5.54, 2.39, 4.83], [8.16, 10.13, 1.33], [2.05, 6.83, 4.62], [8.32, 5.44, 1.98], [2.45, 2.95, 9.04], [9.74, 9.37, 8.71], [1.09, 2.34, 3.26], [3.83, 6.41, 2.34], [1.59, 0.38, 7.91], [9.59, 1.26, 7.4], [9.89, 8.28, 3.52], [10.36, 3.06, 10.03], [0.21, 6.44, 6.92], [7.2, 2.39, 7.4], [1.11, 8.44, 10.44], [5.78, 4.08, 2.21], [4.88, 9.24, 2.97], [9.18, 7.44, 0.82], [4.03, 7.67, 6.13], [8.36, 2.74, 5.03], [10.48, 4.18, 2.17], [3.86, 5.62, 9.9], [4.41, 2.28, 7.22]], "Si": [[7.72, 6.93, 1.54], [3.1, 2.3, 10.43], [6.94, 0.17, 0.45], [8.69, 0.61, 2.55], [5.06, 8.8, 9.24], [2.67, 2.66, 2.71]]}}, "density": {"method": "The volume that VASP's r²SCAN+rVV10 gave after the learned potential's quench.", "known_error": "It was 4% from the measured density (root mean square) in 45 oxide glasses and dense films.", "g_per_cm3": 8.66}, "thermal_conductivity": {"method": "Calculated by the harmonic theory of Allen and Feldman, in r²SCAN+rVV10 without spin, by our plane-wave PAW DFT code. That relaxed the cell's atoms again at its volume, to 0.003 eV/Å, and found its force constants by perturbation theory, at 500 eV and Γ. They were interpolated to 4×4×4 wavevectors, with the long-ranged forces of the Born charges. A mode's diffusivity sums its couplings to the others by the heat flux, and we gave that sum's delta function a Gaussian's standard deviation of 1.3 meV, which is four spacings of the lower half of the modes. The modes have Bose–Einstein statistics, and the structure is frozen at every temperature. Anharmonicity, the long free paths of sound waves, any electrons' heat and a film's interfaces are left out.", "known_error": "It usually reads low, and it failed its check on films. For about 55 bulk oxide glasses at room temperature, it gave a median 0.8 of the measured value, and 0.65 to 1.1 for eight in ten. About a quarter of those were measured as diffusivities, which we multiplied by our own heat capacities. For 19 oxide and nitride films the median was 0.8 too, but that range was 0.5 to 1.6, and it predicted the changes between one laboratory's films no better than assuming none. In–Zn and In–Ga–Zn oxides read 0.45 to 0.75, and no oxide of Hf or Zr could be checked. Other temperatures are nearly unchecked, and the cold values can be much lower still, as Si₃N₄'s was at 100 K.", "at_300_k_w_per_m_k": 0.738, "along_x_y_and_z_at_300_k_w_per_m_k": [0.725, 0.714, 0.776], "by_temperature_w_per_m_k": {"100 K": 0.357, "150 K": 0.487, "200 K": 0.594, "250 K": 0.676, "300 K": 0.738, "400 K": 0.819, "500 K": 0.866, "600 K": 0.895}}, "dielectric_response": {"method": "Perturbation theory in r²SCAN+rVV10 by our DFT code, on a shifted 2×2×2 mesh, with the ions' part from the harmonic modes at Γ. One soft mode can dominate that part in a cell.", "known_error": "These weren't themselves checked against measurements. In 356 oxide cells both constants were a median 2% above those of a method in VASP, whose static constant erred by about 25% against measured oxides. That one was 1.6 to 1.8 times too high for five of nine films with much La or Zr, and only 0.4 to 0.6 of the four highest measured constants, those of Nb₂O₅, SrTa₂O₆, LaLuO₃ and a bismuth borate.", "electronic_dielectric_constant": 5.38, "static_dielectric_constant": 21.8, "mean_born_charges_e": {"Al": 3.04, "Hf": 4.79, "N": -3.09, "O": -2.56, "Si": 3.4}}, "run_times": ["r²SCAN+rVV10 relaxation, perturbation theory with a field and Allen–Feldman sums in our DFT code (95 atoms): 708 s on 16 vCPUs (AMD EPYC)."]}